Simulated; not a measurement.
{"formula": "AsI3", "space_group": "R-3", "property": "the gap and the moments in HISS, a hybrid with two range separations", "method": {"name": "a middle-range hybrid, starting from the crystal as relaxed in r²SCAN+rVV10", "program": "dft", "run_in": "HISS", "in_general": "HISS has exact exchange only at middle range (Lucero et al., 2012). Spin–orbit coupling and zero-point motion are left out. Allowing for those, in our tests it usually beat HSE06 in main-group semiconductors above 1.5 eV (tetrahedral ones mostly within 0.3), copper and silver halides, and wide-gap ionic crystals, though there it stays too narrow. Narrower gaps were too wide, and transition-metal oxides' by up to 3 eV. The DFT code gives the levels and the moments, and our own scripts find the band edges among them.", "caveats": ["Spin–orbit coupling, which is left out, may narrow this gap. In our tests on 207 iodides, pooled over methods from PBE and r²SCAN to hybrids and G₀W₀, it took 0.2 eV off the gap in the median, and up to 0.5.", "The authors of HISS fitted its three parameters partly to the band gaps of a small set of solids, and this crystal may have been among them."]}, "notes": ["The DFT code calculated the crystal as relaxed in r²SCAN+rVV10, with no atom moved, in HISS, which has exact exchange only at middle range, on PBE: at most 36%, where two electrons are 0.8 Å apart, and none where they meet or are far apart."], "structure": {"cell": {"a": 7.156, "c": 20.419}, "sites": [["As", "6c", 0, 0, 0.1824], ["I", "18f", 0.0055, 0.3251, 0.7495]], "relaxed_in": "r²SCAN+rVV10", "starting_structure": "a measured one from the Crystallography Open Database"}, "values": {"band_gap_by_HISS_in_eV": 3.08, "excess_of_the_least_direct_gap_over_the_band_gap_by_HISS_in_eV": 0.07}, "notes_on_the_results": {"notes": ["Band gap (HISS): 3.08 eV, indirect, from a point near k = (0, 0.2, 1) to a point near k = (0.24, −0.1, 0.24). At their nearest, the two edges' k-points lie 0.27 Å⁻¹ apart. The least direct gap is 3.15 eV, at a point near k = (0.26, −0.11, 0.33). Spin–orbit coupling, which is left out, may narrow this gap. In our tests on 207 iodides, pooled over methods from PBE and r²SCAN to hybrids and G₀W₀, it took 0.2 eV off the gap in the median, and up to 0.5. r²SCAN+rVV10's own gap is 2.33 eV, from a point near k = (0.19, −0.11, 0.67) to a point near k = (0.24, −0.1, 0.24), and its least direct gap is 2.38 eV. Here k is in the reciprocal axes of the conventional cell."]}, "run_times": {"this_calculation": ["HISS single point with band energies (8 atoms, 50 k-points, bands at 5 k-points): 2.1 min on 16 vCPUs (Intel Xeon)."]}}